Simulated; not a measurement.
{"formula": "Ti3MnPt12", "space_group": "P4/mmm", "property": "altermagnetism and spin splitting", "method": {"name": "r²SCAN", "program": "dft", "known_error": "Its classing of a given order agreed with a second analysis for all 137 antiferromagnets in our tests, so it is as sure as the calculated order and structure."}, "notes": ["In the calculated order, spins are opposed in half of the Mn–Mn pairs at 3.92 Å and in all at 5.55 Å. The real crystal's pattern can be another.", "The values leave out spin–orbit coupling.", "The remaining notes are on the crystal's structure and ground state.", "r²SCAN can give a metal moments that are too large, or that the real one lacks, and can choose the wrong order."], "structure": {"cell": {"a": 3.921, "c": 15.659}, "sites": [["Ti", "1a", 0, 0, 0], ["Ti", "2g", 0, 0, 0.2547], ["Mn", "1b", 0, 0, 0.5], ["Pt", "1c", 0.5, 0.5, 0], ["Pt", "1d", 0.5, 0.5, 0.5], ["Pt", "2h", 0.5, 0.5, 0.2482], ["Pt", "4i", 0, 0.5, 0.1241], ["Pt", "4i", 0, 0.5, 0.372]], "relaxed_in": "r²SCAN", "starting_structure": "a calculated one from the Alexandria database"}, "values": {"is_altermagnet": false, "largest_spin_moment_within_a_sphere_μB": 4.23}, "ground_state": {"method": "r²SCAN", "program": "dft", "energy_above_hull_meV_per_atom": 0, "magnetic_order": "antiferromagnetic"}, "notes_on_the_results": {"notes": ["It isn't an altermagnet, since a translation takes one spin's atoms to the other's, which makes the two spins' bands the same at every k-point. None of the orders that were searched is one."]}}